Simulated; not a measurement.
{"formula": "CuGaCOCl4", "space_group": "P-1", "property": "relaxed structure and formation energy", "method": {"name": "r²SCAN+rVV10", "program": "dft", "known_error": "On crystals of molecules or chains in our tests, it missed measured formation enthalpies by 0.07 eV per atom and volumes by 3% on average. Its competing phases and elements may have used any of our builds. Put on one zero, their energies agreed within 0.13 meV per atom in nine of ten, but about one magnetic run in fifty ended in another state."}, "notes": ["The hull is built from a list of measured and predicted phases of these elements, in the same method. Most of those were relaxed by a learned potential and then loosely by DFT, which in a few left the potential's cell as it was.", "In our tests the cohesive energies of 22 transition metals missed by 0.4 eV per atom on average, and a compound carries its elements' errors in proportion.", "A label such as Cl1 counts that element's sites, in the structure's order.", "Our list of phases has no other structure of this formula, so none was compared.", "r²SCAN binds monovalent Cu in halides too weakly against divalent Cu and the metal, by 0.3 to 0.5 eV for each Cu atom in our tests against measurement. So it makes the real CuCl, CuBr and CuI unstable, and halides with less Cu too stable.", "r²SCAN+rVV10 puts Cu's and Ag's filled d levels too high, so such a compound's gap is typically 1 to 2 eV too narrow, and can close."], "caution": "Some of these results are doubtful; see the notes after them.", "structure": {"cell": {"a": 6.909, "b": 6.66, "c": 8.466, "alpha": 69.74, "beta": 84.82, "gamma": 86.34}, "sites": [["Cu", "2i", 0.2426, 0.0258, 0.2264], ["Ga", "2i", 0.2497, 0.2183, 0.761], ["C", "2i", 0.2639, 0.2937, 0.2271], ["O", "2i", 0.2852, 0.4559, 0.237], ["Cl", "2i", 0.017, 0.1828, 0.6112], ["Cl", "2i", 0.2118, 0.5053, 0.8215], ["Cl", "2i", 0.2561, 0.9245, 0.9883], ["Cl", "2i", 0.4794, 0.7903, 0.3949]], "relaxed_in": "r²SCAN+rVV10", "before_relaxation": {"source": "a calculated one from the Materials Cloud three-dimensional crystals database, as copied in the data set Massive Atomic Diversity", "space_group": "P-1", "cell": {"a": 6.854, "b": 7.31, "c": 8.898, "alpha": 67.61, "beta": 79.9, "gamma": 87.32}, "sites": [["Cu", "2i", 0.2416, 0.0151, 0.2174], ["Ga", "2i", 0.257, 0.1922, 0.7711], ["C", "2i", 0.2974, 0.2618, 0.1978], ["O", "2i", 0.3392, 0.4139, 0.1924], ["Cl", "2i", 0.0635, 0.1245, 0.6228], ["Cl", "2i", 0.1683, 0.4476, 0.8249], ["Cl", "2i", 0.2543, 0.9187, 0.9962], ["Cl", "2i", 0.4402, 0.7703, 0.3744]]}}, "values": {"formation_energy_eV_per_atom": -1.052, "energy_above_hull_meV_per_atom": 75, "cohesive_energy_eV_per_atom": 3.92, "band_gap_eV": 3.74, "gap_is_direct": false, "least_direct_gap_eV": 3.76, "density_g_per_cm3": 2.77, "volume_Å3_per_atom": 22.73, "magnetic_order": "none", "dimensions_of_bonding": 1, "is_polar": false, "nearest_neighbours_Å": {"C–O": 1.13, "Cu–C": 1.8, "Ga–Cl": 2.14}, "neighbours": {"Cu": "1 C at 1.80 Å and 3 Cl (1 at 2.33, 1 at 2.36 and 1 at 2.39 Å) [CuCCl₃ tetrahedron, angles 92 to 126°]", "Ga": "4 Cl at 2.14 to 2.22 Å [GaCl₄ tetrahedron, angles 105 to 113°]", "C": "1 O at 1.13 Å and 1 Cu at 1.80 Å (O–C–Cu 175°)", "O": "1 C at 1.13 Å", "Cl1, Cl3 and Cl4": "1 Ga at 2.20 to 2.22 Å and 1 Cu at 2.33 to 2.39 Å (Ga–Cl–Cu 109 to 114°)", "Cl2": "1 Ga at 2.14 Å"}, "shortest_distances_of_other_pairs_Å": {"Cu–Ga": 3.69}, "lowest_mixture_of_other_formulas": [{"formula": "CuGaCl4", "space_group": "P-42c", "share_of_atoms": 0.75, "formation_energy_eV_per_atom": -1.156, "structure_is_from": "the Materials Project"}, {"formula": "CO2", "space_group": "Pa-3", "share_of_atoms": 0.188, "formation_energy_eV_per_atom": -1.384, "structure_is_from": "the Materials Project"}, {"formula": "C", "share_of_atoms": 0.062}], "energy_above_that_mixture_meV_per_atom": 75}, "measured": ["Measured: volume 24.42 Å³/atom (288 K, diffraction)."], "notes_on_the_results": {"notes": ["DFT reaches this structure both by itself and after a learned potential has taken the relaxation's first steps. No distortion of lower symmetry was looked for, except any that an order of spins or orbitals brings, so the crystal may be unstable against one.", "The crystal's relaxation moved far from the starting structure.", "Through its 3 Cl, Cu shares corners with 3 Ga. Through its 4 Cl, Ga shares corners with 3 Cu. That count leaves out C and O.", "The strongest bonds, judged by their lengths, form chains, and the shortest contact between those is O–Cl at 3.11 Å.", "The formation energy is relative to fcc Cu, α-Ga, graphite, O₂ molecules and Cl₂ molecules.", "No moments survive from a start with parallel spins.", "The band gap is indirect, from a point near k = (−0.34, 0.11, 0.08) to Γ. The least direct gap lies at Γ. Here k is in the reciprocal axes of the conventional cell."]}, "run_times": {"relaxation_and_ground_state": ["r²SCAN+rVV10 single point, 2 runs (16 atoms, 32 k-points, spin-polarised): 11 to 14 s each on 16 vCPUs (AMD EPYC).", "r²SCAN+rVV10 relaxation, 5 runs (16 atoms): from 7 s (18 k-points, 2 steps) to 25 s (32 k-points, 12 steps) on 16 vCPUs (AMD EPYC), summing to 78 s.", "r²SCAN+rVV10 single point with band energies, 2 runs (16 atoms, 32 k-points): 11 s (bands at 45 k-points) and 17 s (bands at 105 k-points) on 16 vCPUs (AMD EPYC).", "Together these used 35 vCPU-minutes."]}}